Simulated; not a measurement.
{"formula": "Be2B", "space_group": "Fm-3m", "property": "relaxed structure and ground state", "method": {"name": "PBEsol", "program": "dft", "in_general": "The crystal is relaxed with density functional theory in a plane-wave PAW code, using PBEsol, a GGA functional, with spin. DFT starts from a learned potential's guess (PET-MAD or PET-OMat) where that lies near the starting structure, and from the starting structure too where the guess goes far. A few collinear magnetic orders are tried wherever a moment survives, and the relaxation keeps the starting symmetry unless such an order lowers it. All this is at 0 K, for perfectly ordered crystals, without zero-point energy, spin–orbit coupling, a Hubbard U or long-range dispersion forces."}, "values": {"volume_Å3_per_atom": 7.87, "density_g_per_cm3": 2.03, "formation_energy_eV_per_atom": 0.052, "band_gap_eV": 0.0, "magnetic_order": "none"}, "structure": {"cell": {"a": 4.553}, "sites": [["Be", "8c", 0.25, 0.25, 0.25], ["B", "4a", 0, 0, 0]], "relaxed_in": "PBEsol", "starting_structure": "a measured one from the Crystallography Open Database", "before_relaxation": {"space_group": "Fm-3m", "cell": {"a": 4.67}, "sites": [["Be", "8c", 0.25, 0.25, 0.25], ["B", "4a", 0, 0, 0]]}}, "measured": ["Measured at an unlisted temperature: a = 4.670 Å (Wyckoff, Crystal Structures, volume 1, 1963; COD 9009052). The relaxed volume is 7.3% smaller."], "notes_on_the_results": {"notes": ["Relaxed Be₂B: space group Fm-3m, 3 atoms in the primitive cell, 7.87 Å³ per atom, 2.03 g/cm³", "Neighbours: Be has 4 B at 1.97 Å and 6 Be at 2.28 Å [BeB₄ tetrahedron]. B has 8 Be at 1.97 Å [BBe₈ cube].", "Formation energy: 0.052 eV per atom, from hcp Be (space group P6_3/mmc) and α-rhombohedral B (space group R-3m).", "Magnetism: no moments survive from a start with parallel spins.", "Band gap (PBEsol): none, so it is a metal. The density of states at the Fermi level, averaged over about 0.1 eV, is 0.25 per eV per atom."]}, "run_times": {"this_calculation": ["PBEsol single point, 3 runs (3 atoms): from 1 s (7×7×7 k-mesh, spin-polarised) to 1 s (11×11×11 k-mesh, light settings) on 4 vCPUs, summing to 3 s.", "PBEsol relaxation, 2 runs (3 atoms, 4 steps): 2 s (12×12×12 k-mesh) and 5 s (21×21×21 k-mesh) on 4 vCPUs (Intel Xeon).", "PBEsol single point with band energies (3 atoms, 12×12×12 k-mesh, bands at 256 k-points): 1 s on 4 vCPUs (AMD EPYC).", "Together these used 44 vCPU-seconds."]}}